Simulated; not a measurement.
{"material": "amorphous SiO₂/largely crystalline HfO₂ with an oxide layer of 50% Ge and 50% Sr", "family": "dipole layers between amorphous silica and largely crystalline hafnia", "design": {"dopant": "Ge", "codopant": "Sr", "share": 50}, "added_cations_1e14_per_cm2": {"Ge": 3.63, "Sr": 3.63}, "method": "Learned potentials made this structure. NEP89 quenched the two films, and PET-MAD relaxed them, and then, with every mass set to 25 u, melted the middle of the stack at 5000 K, held it at 3200 K for 4.5 ps, cooled it to 1400 K in 9 ps and then to 100 K, and relaxed it. r²SCAN at 500 eV (PAW, Γ point, dipole correction) then relaxed it for up to 12 steps, towards 0.12 eV/Å. Atoms tagged 0 stayed where the potentials put them, and those tagged 2 moved as one body. The undoped stacks' and crystalline oxides' values were calculated beforehand in the DFT code, with the same PAW files. A threshold shift is the vacuum step of a blank, which is the same stack with a layer of HfO₂, less this stack's.", "check_against_measurements": "This method missed its check: for six elements, differences between mean shifts were 0.32 V off, where 0.25 was allowed and predicting no change gives 0.44. That supports a large change's direction, and not its size. The other quantities are unchecked. No measured shift was compared for Ge. Measured with Sr alone, in other stacks: the most negative of five caps of unknown dose (Kirsch et al., Applied Physics Letters, 2008), whose shifts were 0.25 to 0.6 V in size (Sivasubramani et al., VLSI Symposium 2007).", "limits": "There is no silicon channel, gate metal or fixed charge, and the layer was put at the interface by hand. The potentials have no explicit long-range electrostatics. PET-MAD's energies favour large dipoles more than r²SCAN's do, so it probably exaggerates differences between layers. The slab's free faces can set its gap. The melt's height is fixed by an assumed volume for each oxide, which the added thickness mostly repeats.", "note": "This is one small glass. Its step scatters from glass to glass by 0.6 to 1.2 V, depending on the layer, so only the mean of many is a prediction. A state's shares are as the DFT code divides it among the atoms, and another division would give other shares.", "zero_of_the_shifts": "The blank only adds HfO₂ to HfO₂, which should shift nothing, yet its vacuum step lies 0.26 ± 0.05 V from that of the stack with no layer, for an unknown cause. So the zero of these shifts is unsure by about that much, and those from the blank were mostly more negative than the measured ones.", "threshold_shift_of_all_cells_V": {"mean": -0.64, "standard_error": 0.074, "cells": 128, "mean_from_the_stack_with_no_layer": -0.375}, "r2SCAN": {"vacuum_step_hafnia_less_silica_eV": -0.604, "slab_gap_eV": 3.875, "highest_filled_state_shares": {"O": 0.95, "Si": 0.0, "Hf": 0.05, "Sr": 0.0, "Ge": 0.0}, "lowest_empty_state_shares": {"O": 0.59, "Si": 0.03, "Hf": 0.15, "Sr": 0.06, "Ge": 0.18}, "threshold_shift_V": -1.014, "largest_force_left_eV_per_angstrom": 0.072, "dopants": {"Ge": {"effective_coordination_number": 3.97, "oxygen_bond_angstrom": 1.748, "share_of_its_oxygens_on_Si": 0.08, "share_of_its_oxygens_on_Hf": 0.62}, "Sr": {"effective_coordination_number": 5.72, "oxygen_bond_angstrom": 2.56, "share_of_its_oxygens_on_Si": 0.3, "share_of_its_oxygens_on_Hf": 0.78}}, "Si_O_Si_bridges": 45, "oxygens_on_one_Si": 6, "O_O_bonds": 0}, "structure_from_the_learned_potentials": {"cell_angstrom": [10.5, 10.5, 30.0], "elements": "O O O O O O Si Si O Si Si O Si Si O O O Si O O O O O Si O Si O O O O O O Si O O Si Si Si O Si O O O O Si O O O Si O O Si Si Si O Si O O O Si O Si O O O Si O O O Si O O O Hf O Hf O O Hf O O O O O Hf Hf O O O O O O Hf O Hf O O O O Hf O O O O O O Hf Hf Hf Hf O O Hf O O O Hf Hf O O O Hf O O O Hf Hf Hf O Hf O O O Hf Hf O O Hf O O O O O Hf O O Sr O Ge O O O O O O O Ge Sr Ge O Ge Sr Sr O", "tags": "01001011010111000000111110000110010111011001010100001110001000111111111121122112221212221211211211112221111212112222212221212222212112111211211111111111111111111111", "positions_angstrom": [[6.141, 8.973, 7.788], [10.355, 3.984, 11.796], [9.391, 1.949, 9.548], [10.166, 5.298, 6.742], [0.874, 7.78, 10.395], [6.963, 2.756, 8.901], [8.332, 3.193, 9.644], [0.767, 10.321, 13.558], [1.742, 6.793, 5.97], [4.755, 8.785, 10.904], [8.683, 5.002, 7.348], [8.511, 0.301, 11.547], [8.911, 3.672, 12.441], [3.62, 9.161, 13.71], [5.403, 3.307, 6.943], [3.148, 7.397, 8.147], [1.824, 9.548, 8.471], [3.17, 6.574, 6.742], [3.683, 3.306, 8.921], [4.172, 9.455, 9.538], [6.282, 9.172, 11.362], [8.794, 2.599, 13.605], [9.108, 7.305, 11.798], [3.409, 3.715, 10.469], [4.66, 7.179, 10.692], [0.199, 6.823, 6.493], [8.494, 9.266, 7.064], [4.538, 7.1, 6.014], [6.724, 8.22, 5.493], [3.114, 2.343, 11.258], [2.021, 3.809, 13.137], [7.877, 6.436, 7.127], [0.592, 8.653, 9.058], [2.126, 4.709, 10.68], [10.077, 9.801, 9.542], [9.013, 0.412, 10.005], [0.2, 7.616, 11.856], [7.079, 10.331, 12.224], [7.638, 0.006, 9.302], [7.791, 6.491, 12.318], [6.198, 1.99, 14.718], [3.407, 5.007, 6.994], [8.854, 4.558, 8.922], [0.958, 6.307, 12.513], [5.357, 8.448, 6.431], [8.322, 5.071, 13.005], [4.016, 9.436, 6.773], [3.754, 1.965, 13.749], [8.147, 7.855, 6.282], [7.968, 3.675, 6.663], [6.979, 1.038, 6.955], [7.304, 10.127, 7.776], [2.505, 2.28, 12.759], [5.442, 5.801, 10.395], [7.538, 10.07, 13.755], [4.506, 4.257, 7.91], [0.11, 7.644, 7.894], [5.345, 5.358, 8.823], [6.97, 7.076, 13.529], [3.329, 9.028, 8.222], [9.567, 7.525, 5.514], [6.842, 2.643, 7.291], [7.941, 3.324, 11.194], [10.16, 0.282, 14.632], [3.726, 9.219, 12.101], [5.182, 1.147, 13.809], [4.689, 4.533, 11.147], [2.186, 9.774, 14.237], [6.929, 6.006, 10.993], [1.24, 4.77, 12.047], [0.338, 9.02, 12.671], [1.322, 1.166, 12.779], [10.344, 3.544, 24.505], [8.23, 1.211, 14.921], [0.073, 0.026, 20.846], [10.342, 10.234, 22.98], [5.093, 9.116, 22.692], [4.776, 5.727, 15.978], [5.06, 0.502, 20.244], [5.092, 6.394, 22.493], [5.093, 3.864, 22.683], [6.84, 3.545, 24.502], [6.979, 7.435, 20.786], [8.592, 9.119, 22.687], [5.147, 3.825, 19.988], [6.842, 4.983, 22.973], [10.345, 6.35, 24.445], [10.34, 1.101, 24.457], [5.134, 8.933, 19.406], [1.591, 9.114, 22.688], [10.144, 8.052, 20.884], [3.172, 10.251, 20.91], [1.592, 7.642, 24.077], [3.455, 4.897, 20.882], [5.057, 7.236, 20.52], [8.593, 3.869, 22.691], [5.1, 5.879, 19.081], [1.024, 7.282, 18.829], [5.904, 3.611, 18.015], [6.919, 1.657, 17.865], [5.1, 1.143, 22.496], [8.592, 6.397, 22.49], [3.339, 8.79, 24.507], [3.724, 2.186, 20.168], [0.498, 2.794, 19.837], [2.027, 2.012, 17.935], [5.642, 9.211, 17.467], [1.592, 2.395, 24.082], [8.695, 9.825, 20.149], [5.092, 7.643, 24.08], [1.661, 10.148, 18.903], [6.32, 2.128, 19.973], [10.344, 4.981, 22.974], [3.343, 6.348, 24.449], [1.597, 6.391, 22.491], [10.341, 8.792, 24.504], [3.342, 10.228, 22.979], [1.877, 1.312, 20.058], [6.842, 6.351, 24.448], [6.843, 8.792, 24.506], [8.593, 1.149, 22.496], [1.737, 5.794, 20.24], [1.594, 3.862, 22.687], [8.573, 8.344, 18.923], [3.344, 3.542, 24.504], [3.343, 4.98, 22.974], [8.592, 7.647, 24.075], [5.094, 2.397, 24.078], [3.345, 1.1, 24.448], [6.223, 5.583, 17.43], [1.588, 1.142, 22.499], [6.856, 10.227, 20.919], [5.146, 0.619, 18.17], [6.843, 10.234, 22.981], [8.723, 6.732, 20.24], [10.27, 3.702, 17.112], [2.934, 7.493, 20.522], [8.593, 2.396, 24.082], [6.743, 4.667, 20.891], [8.271, 5.372, 18.567], [6.847, 1.102, 24.456], [1.972, 4.825, 18.54], [8.204, 2.306, 16.525], [1.427, 8.841, 20.341], [7.099, 10.395, 16.567], [3.776, 7.616, 14.158], [1.959, 0.038, 16.62], [0.317, 8.837, 16.442], [1.062, 3.397, 18.25], [7.63, 4.958, 16.029], [2.066, 6.497, 16.206], [10.301, 5.276, 20.784], [6.6, 7.536, 17.038], [5.895, 0.987, 12.344], [9.868, 6.405, 16.464], [4.73, 10.165, 14.376], [3.651, 7.069, 15.829], [6.09, 4.605, 14.145], [0.764, 7.329, 17.072], [3.892, 8.598, 16.693], [9.074, 4.958, 17.022], [8.642, 2.984, 20.438], [8.361, 8.257, 15.418], [8.419, 0.901, 18.98]]}, "structure_after_r2SCAN": {"cell_angstrom": [10.5, 10.5, 30.0], "elements": "O O O O O O Si Si O Si Si O Si Si O O O Si O O O O O Si O Si O O O O O O Si O O Si Si Si O Si O O O O Si O O O Si O O Si Si Si O Si O O O Si O Si O O O Si O O O Si O O O Hf O Hf O O Hf O O O O O Hf Hf O O O O O O Hf O Hf O O O O Hf O O O O O O Hf Hf Hf Hf O O Hf O O O Hf Hf O O O Hf O O O Hf Hf Hf O Hf O O O Hf Hf O O Hf O O O O O Hf O O Sr O Ge O O O O O O O Ge Sr Ge O Ge Sr Sr O", "tags": "01001011010111000000111110000110010111011001010100001110001000111111111121122112221212221211211211112221111212112222212221212222212112111211211111111111111111111111", "positions_angstrom": [[6.141, 8.973, 7.788], [10.381, 3.834, 11.74], [9.391, 1.949, 9.548], [10.166, 5.298, 6.742], [0.903, 7.775, 10.384], [6.963, 2.756, 8.901], [8.331, 3.189, 9.642], [0.836, 10.208, 13.615], [1.742, 6.793, 5.97], [4.759, 8.761, 10.9], [8.683, 5.002, 7.348], [8.515, 0.283, 11.544], [8.936, 3.6, 12.411], [3.689, 9.104, 13.734], [5.403, 3.307, 6.943], [3.148, 7.397, 8.147], [1.824, 9.548, 8.471], [3.17, 6.574, 6.742], [3.683, 3.306, 8.921], [4.172, 9.455, 9.538], [6.284, 9.155, 11.357], [8.742, 2.563, 13.595], [9.126, 7.272, 11.711], [3.412, 3.67, 10.476], [4.664, 7.162, 10.667], [0.199, 6.823, 6.493], [8.494, 9.266, 7.064], [4.538, 7.1, 6.014], [6.724, 8.22, 5.493], [3.112, 2.292, 11.262], [1.992, 3.732, 13.137], [7.877, 6.436, 7.127], [0.592, 8.653, 9.058], [2.119, 4.649, 10.671], [10.077, 9.801, 9.542], [9.014, 0.411, 10.008], [0.217, 7.552, 11.832], [7.09, 10.302, 12.234], [7.638, 0.006, 9.302], [7.852, 6.46, 12.35], [6.234, 1.899, 14.769], [3.407, 5.007, 6.994], [8.854, 4.558, 8.922], [0.926, 6.214, 12.48], [5.357, 8.448, 6.431], [8.457, 5.04, 12.973], [4.016, 9.436, 6.773], [3.783, 1.942, 13.758], [8.147, 7.855, 6.282], [7.968, 3.675, 6.663], [6.979, 1.038, 6.955], [7.304, 10.127, 7.776], [2.522, 2.217, 12.774], [5.44, 5.77, 10.42], [7.548, 10.022, 13.753], [4.506, 4.257, 7.91], [0.11, 7.644, 7.894], [5.345, 5.358, 8.823], [7.188, 7.051, 13.646], [3.329, 9.028, 8.222], [9.567, 7.525, 5.514], [6.842, 2.643, 7.291], [7.923, 3.308, 11.185], [10.164, 0.121, 14.639], [3.74, 9.156, 12.12], [5.21, 1.128, 13.813], [4.675, 4.5, 11.132], [2.248, 9.669, 14.293], [6.903, 5.982, 11.079], [1.228, 4.678, 12.028], [0.39, 8.905, 12.724], [1.37, 1.066, 12.84], [10.814, 3.543, 24.674], [8.291, 1.108, 14.957], [0.57, 0.061, 20.975], [10.812, 10.233, 23.148], [5.562, 9.115, 22.861], [5.234, 5.806, 16.131], [5.537, 0.536, 20.413], [5.562, 6.393, 22.662], [5.563, 3.864, 22.852], [7.31, 3.544, 24.671], [7.439, 7.471, 21.0], [9.062, 9.118, 22.855], [5.607, 3.863, 20.161], [7.312, 4.982, 23.142], [10.815, 6.349, 24.613], [10.81, 1.1, 24.625], [5.591, 8.979, 19.57], [2.061, 9.114, 22.856], [10.606, 8.11, 21.056], [3.654, 10.266, 21.081], [2.061, 7.641, 24.245], [3.898, 4.878, 21.04], [5.525, 7.311, 20.724], [9.063, 3.868, 22.859], [5.567, 5.939, 19.293], [1.494, 7.32, 19.016], [6.339, 3.677, 18.167], [7.336, 1.72, 17.992], [5.57, 1.142, 22.664], [9.062, 6.396, 22.659], [3.809, 8.789, 24.676], [4.196, 2.2, 20.312], [0.98, 2.808, 20.089], [2.396, 2.026, 18.088], [6.092, 9.232, 17.625], [2.062, 2.394, 24.25], [9.173, 9.895, 20.275], [5.562, 7.642, 24.248], [2.21, 10.147, 19.043], [6.779, 2.169, 20.104], [10.814, 4.98, 23.142], [3.813, 6.347, 24.617], [2.067, 6.391, 22.659], [10.81, 8.791, 24.672], [3.812, 10.228, 23.147], [2.351, 1.316, 20.216], [7.311, 6.35, 24.616], [7.312, 8.792, 24.674], [9.063, 1.148, 22.664], [2.198, 5.804, 20.416], [2.064, 3.861, 22.855], [9.011, 8.393, 19.109], [3.813, 3.541, 24.672], [3.813, 4.979, 23.142], [9.061, 7.646, 24.244], [5.564, 2.396, 24.246], [3.815, 1.099, 24.617], [6.649, 5.672, 17.626], [2.058, 1.141, 22.667], [7.342, 10.276, 21.072], [5.62, 0.656, 18.314], [7.312, 10.234, 23.149], [9.19, 6.782, 20.451], [10.492, 3.633, 17.491], [3.406, 7.501, 20.715], [9.063, 2.395, 24.251], [7.213, 4.668, 21.06], [8.674, 5.48, 18.782], [7.317, 1.101, 24.624], [2.339, 4.841, 18.694], [8.347, 2.382, 16.44], [1.909, 8.857, 20.489], [7.47, 10.404, 16.604], [3.96, 7.599, 14.244], [2.496, 0.06, 16.74], [0.792, 8.899, 16.622], [1.44, 3.4, 18.468], [8.094, 5.087, 16.232], [2.535, 6.525, 16.446], [10.756, 5.305, 20.947], [7.08, 7.594, 17.212], [5.919, 0.973, 12.348], [10.358, 6.427, 16.664], [4.752, 10.157, 14.382], [4.073, 7.104, 15.932], [6.589, 4.406, 14.494], [1.229, 7.393, 17.263], [4.386, 8.631, 16.781], [9.499, 5.046, 17.267], [9.098, 2.99, 20.614], [8.76, 8.218, 15.466], [8.869, 0.948, 19.047]]}, "run_times": ["melt and quench of 2 cells with the learned potential PET-MAD, 64 runs (164 atoms): 3,518 to 6,139 s each on 4 vCPUs (AMD EPYC).", "r²SCAN relaxation, 128 runs (164 atoms): 112 to 991 s each on 16 vCPUs (AMD EPYC, Intel Xeon).", "HSE06 single point, 4 runs (164 atoms): 433 to 729 s each on 16 vCPUs (AMD EPYC, Intel Xeon)."]}